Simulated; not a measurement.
{"formula": "Cu2MgSiSe3S", "space_group": "Cm", "property": "point defect", "of": {"defect": "F on S's site"}, "method": {"name": "r²SCAN supercell at one k-point, searched from several starting structures in PBEsol, corrected for its size, and set against HSE06's band edges", "program": "VASP 6.6.1, with our DFT code for the band edges and the permittivity, and pydefect 0.10.1 for the correction", "known_error": "Twenty donors' levels were 0.15 eV from measured ones on average, but the seven deeper than 0.1 eV were 0.4 off and the worst 1.4; formation energies were 0.5 eV off for Schottky and Frenkel pairs, nearly all in halides, and a like calculation of neutral oxygen vacancies was 0.8 eV off."}, "notes": ["Charges from +1 to −3 were calculated, in a supercell of 48 atoms whose images lie 10.3 Å apart. There, at one mean-value k-point, away from Γ, VASP relaxed 19 defect structures with PBEsol, and then, with r²SCAN, the best at each charge that the defect held. A relaxation stops, often at its first step in the second functional, once it is predicted to gain under 4 meV more in the first or 8 meV in the second, and that gain is counted. One that runs out of steps may have up to 50 meV left. The size correction (after Kumagai and Oba) uses a static permittivity of 8.8 to 9.1 by axis.", "F₂ is taken as no richer than at 1000 K and 1 bar, and all else is at 0 K.", "Only the nearest neighbours are listed, so longer bonds may be left out.", "The remaining notes are on the crystal's structure and ground state.", "r²SCAN puts Cu's and Ag's filled d levels too high, so such a compound's gap is typically 0.6 to 1.1 eV too narrow, and can close."], "caution": "Some of these results are doubtful; see the notes after them.", "structure": {"cell": {"a": 7.922, "b": 7.937, "c": 6.629, "beta": 126.18}, "sites": [["Cu", "4b", 0, 0.2359, 0], ["Mg", "2a", 0.4812, 0, 0.4739], ["Si", "2a", 0.9988, 0, 0.4828], ["Se", "2a", 0.6395, 0, 0.2252], ["Se", "4b", 0.1235, 0.2298, 0.7423], ["S", "2a", 0.0955, 0, 0.2384]], "relaxed_in": "r²SCAN", "starting_structure": "a calculated one from the Open Quantum Materials Database"}, "values": {"host_band_gap_eV": 2.22, "stable_charges": [1, -1], "transition_levels": [{"charges": "+1/-1", "above_valence_band_eV": 1.31, "below_conduction_band_eV": 0.91}], "formation_energy_with_fermi_level_at_valence_band_top_eV": {"+1": 1.11, "-1": 3.72}, "formation_energy_with_fermi_level_in_mid_gap_eV": 2.22, "growth_for_these_energies": {"favours_the_defect": "most", "chemical_potentials_from_elements_at_0_K_eV": {"F": -4.58, "S": -1.04}, "in_equilibrium_with": ["the phases into which the crystal would decompose, in its place", "elemental Cu", "solid Mg₂SiS₄ from the Materials Project", "solid Cu₄Si from our own calculations", "solid MgF₂ from the Materials Project"]}}, "ground_state": {"method": "r²SCAN", "program": "our DFT code", "energy_above_hull_meV_per_atom": 20, "magnetic_order": "none"}, "notes_on_the_results": {"notes": ["Aligned by the mean electrostatic potential, HSE06's valence-band top lies 0.67 eV below r²SCAN's, and its conduction-band bottom 0.09 eV above r²SCAN's, whose gap is 1.46 eV with the supercell's settings. Unless it is said below, a deep level stays put while those edges move, so its depth changes by that edge's shift.", "The level (+1/−1) takes more than one electron at once (negative U), and there the charge 0 lies 0.48 eV higher with its electron self-trapped (and its self-interaction taken out).", "At a charge of +1, it has 1 Si at 1.72 Å and 1 Mg at 2.09 Å, where S had 1 Si at 2.16 Å, 2 Cu at 2.27 Å and 1 Mg at 2.48 Å (of which 2 Cu are now 3.56 to 3.59 Å away), and lies 0.8 Å off the site, and 2 Cu atoms have moved 0.8 Å away from the defect's site. At a charge of −1, it has 1 Mg at 1.83 Å and 1 Cu at 2.16 Å, where S had 1 Si at 2.16 Å, 2 Cu at 2.27 Å and 1 Mg at 2.48 Å (of which 1 Cu is now 2.68 Å away and 1 Si is now 3.02 Å away), and lies 1.1 Å off the site, and one Cu atom has moved 1.1 Å off its site.", "These energies put the crystal 20 meV per atom above its competing phases of other formulas, which is within the functional's error, so it is taken as level with them, which narrows the chemical potentials' range or fixes them.", "The following capture's numbers are only for information, and aren't settled, since one of its two states is never stable. At a charge of 0 the defect can capture a hole from the valence-band top, which frees 1.79 eV. The atoms then move, by 5.6 amu^½ Å in mass-weighted distance, and give 0.92 eV to phonons, so the emission peaks at 0.87 eV. By the forces that set off that motion, the phonons' mean energy is 25 meV, and so the Huang–Rhys factor is 37. That makes the band 0.36 eV wide at half its height in the cold, and 0.53 eV at 300 K. The two states' parabolas cross 0.20 eV up, which is the classical barrier to capture without light. Any error in HSE06's gap passes into these energies. This capture is at the level (+1/0), 1.79 eV above the valence-band top and 0.43 eV below the conduction-band bottom. That isn't among the levels above, since the state at a charge of 0 misses being stable by 0.48 eV where it comes nearest. In that state the electron traps itself. 25% of its orbital is on one Si, with 25% in all on two Se and 8% on one F nearby. The Si's bond to F, of 1.72 Å, lengthens by 0.18 Å, and its 3 bonds to Se, of 2.26 Å, lengthen by between 0.09 and 0.15 Å. The Si moves 0.30 Å relative to those neighbours.", "With the Fermi level at the valence-band top, the formation energy is 2.90 eV at a charge of 0 and 9.20 eV at −3. By these runs those charges are never stable, and in a larger cell the defect may not keep −3."]}, "run_times": {"this_property": ["Our DFT code, r²SCAN single point (8 atoms, 60 k-points): 13 s on 4 vCPUs (AMD EPYC).", "Our DFT code, HSE06 single point with band energies (8 atoms, 100 k-points, bands at 3 k-points): 94 s on 16 vCPUs (AMD EPYC).", "Our DFT code, r²SCAN single point with band energies (8 atoms, 5×5×5 k-mesh, bands at 4 k-points): 16 s on 4 vCPUs (AMD EPYC).", "Our DFT code, r²SCAN DFPT Γ-point phonons, permittivity and Born charges with their ground state (8 atoms, 128 k-points, further k-points of its own for the field's response): 67 s on 16 vCPUs (AMD EPYC).", "pydefect, finite-size charge corrections, 23 runs: 2 to 4 s each on 4 vCPUs, summing to 54 s.", "Its runs, timed or not, include those on the perfect crystal, and any on an element, but not those behind its hull of competing phases."]}}